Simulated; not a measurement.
{"formula": "SrTiO3", "space_group": "Pm-3m", "property": "point defect", "of": {"defect": "interstitial Ti"}, "method": {"name": "HSE06 supercell at one k-point, with the atoms relaxed from where r²SCAN left them after a search in PBEsol, and corrected for its size", "program": "VASP 6.6.1, with our DFT code for the band gap and the permittivities, and pydefect 0.10.1 for the correction", "known_error": "This sort of defect wasn't checked systematically, but donors' levels deeper than 0.1 eV were 0.3 eV from measured ones on average, and anion vacancies' 0.5 eV; those tests had no relaxation in the hybrid."}, "notes": ["Where Ti has a partly filled d or f shell, its levels are less sure, since its starting structures and spins are r²SCAN's, and a hybrid too can misplace such a shell.", "Each charge's spin was chosen in PBEsol, at a k-point that splits degenerate levels, so a higher one may be the true one. Only its likeliest places were calculated, so a lower one may have been missed. Only the nearest neighbours are listed, so longer bonds may be left out.", "In such a compound of Ti, HSE06's gap may be too wide as well as too narrow, and the levels' depths err with it.", "The remaining notes are on the crystal's structure and ground state.", "The gap in r²SCAN is typically 20 to 30% too narrow, by our tests."], "caution": "Some of these results are doubtful; see the notes after them.", "values": {"host_band_gap_eV": 3.34, "stable_charges": null, "transition_levels": [{"charges": "+4/+3", "above_valence_band_eV": 2.53, "below_conduction_band_eV": 0.81}, {"charges": "+3/+2", "above_valence_band_eV": null, "below_conduction_band_eV": null}, {"charges": "+2/+1", "above_valence_band_eV": null, "below_conduction_band_eV": null}, {"charges": "+1/0", "above_valence_band_eV": null, "below_conduction_band_eV": null}], "capture_of_a_carrier": {"charge_before": 3, "captures": "hole", "zero_phonon_line_eV": 2.53, "relaxation_energy_eV": 0.93, "mean_phonon_energy_meV": 61, "huang_rhys_factor": 15.2, "classical_barrier_to_nonradiative_capture_eV": 0.69, "emission_peak_if_radiative_eV": 1.6, "emission_width_at_300_K_eV": 0.62}}, "structure": {"cell": {"a": 3.907}, "sites": [["Sr", "1a", 0, 0, 0], ["Ti", "1b", 0.5, 0.5, 0.5], ["O", "3c", 0, 0.5, 0.5]], "relaxed_in": "r²SCAN", "starting_structure": "a measured one from the Crystallography Open Database"}, "ground_state": {"method": "r²SCAN", "program": "our DFT code", "energy_above_hull_meV_per_atom": 0, "magnetic_order": "none"}, "notes_on_the_results": {"notes": ["The perfect crystal gains by a distortion that a defect or a carrier set off in the larger supercell, so it is probably unstable at 0 K, and these numbers are for the undistorted form.", "Charges from +4 to +2 were calculated, in a supercell of 60 atoms whose images lie 9.6 Å apart. There, at one mean-value k-point, away from Γ, VASP relaxed six defect structures with PBEsol, and then, with r²SCAN, the best at each charge that the defect held. A relaxation stops, often at its first step in the second functional, once it is predicted to gain under 4 meV more in the first or 8 meV in the second, and that gain is counted. One that runs out of steps may have up to 50 meV left. The size correction (after Kumagai and Oba) uses a static permittivity taken as over 200. In our DFT code's perturbation theory with r²SCAN a polar vibration is imaginary, at 87i cm⁻¹, so the crystal has no static permittivity of its own, and that vibration is taken as real and very soft.", "VASP then relaxed the perfect cell and four of the defect's structures in HSE06, on the same lattice. The perfect cell's atoms hardly moved. The valence-band top is the perfect cell's highest level, moved by r²SCAN's step from its k-point to the true top, and the gap of 3.3 eV is HSE06's by our DFT code.", "With r²SCAN, VASP also ran the states that are stable or nearly so in a larger supercell, of 130 atoms whose images lie 12.4 Å apart, but at a charge of +3, a distortion arises there by which the perfect crystal itself gains 0.06 eV. So they all keep the first cell's energies, of which that state's is less sure than usual.", "As the Fermi level rises through the gap, the defect's charge seems to go from +4 to +3, then +2, then +1, then 0. (+4/+3) lies 2.53 eV above the valence-band top and 0.81 eV below the conduction-band bottom. (+3/+2) isn't settled: at a charge of +2, a further electron may well be held like the one before it, but this method can't show by how much. (+2/+1) isn't settled: at a charge of +2, a further electron may well be held like the one before it, but this method can't show by how much. (+1/0) isn't settled: at a charge of +1, a further electron may well be held like the one before it, but this method can't show by how much. It isn't known whether the defect can turn negative.", "Counting from the valence-band top, the study from r²SCAN's energies, in the same gap, has (+4/+3) at 2.60 eV; (+3/+2) not settled; (+2/+1) not settled; (+1/0) not settled. That study's energy at a charge of +3 isn't plain r²SCAN's, whose self-interaction tends to spread a carrier. The trapped electron's energy is taken from its orbital, as calculated in the same structure without that carrier. Not all of that study's levels are settled.", "At a charge of +4, it has 5 O at 1.80 to 2.02 Å, and one O atom has moved 0.9 Å towards it. At a charge of +3, with one unpaired electron and 83% of the atoms' spin on one Ti, it has 5 O at 1.89 to 2.18 Å, and one Sr atom has moved 0.8 Å away from it.", "At a charge of +2 it can rearrange, but the best such structure that was found misses being stable by 0.39 eV where it comes nearest: it has 4 O at 1.93 Å.", "The defect's own relaxation in HSE06 gained 0.06 eV at +4, 0.04 eV at +3 and 0.03 eV at +2. With self-interaction taken out, the study in r²SCAN traps an electron 0.74 eV from the conduction-band bottom, at a charge of +3. Methods can differ by half an eV or more on such a carrier, even on one structure.", "At a charge of +3 the defect can capture a hole from the valence-band top, which frees 2.53 eV. The atoms then move, by 2.8 amu^½ Å in mass-weighted distance, and give 0.93 eV to phonons, so the emission peaks at 1.60 eV. Of that relaxation, 0.14 eV is the correction for the cell's size, mostly for the ions' polarisation beyond it. The motion and its forces are only those within the cell. By the forces that set off that motion, the phonons' mean energy is 61 meV, and so the Huang–Rhys factor is 15. That makes the band 0.56 eV wide at half its height in the cold, and 0.62 eV at 300 K. The two states' parabolas cross 0.69 eV up, which is the classical barrier to capture without light. Any error in HSE06's gap passes into these energies. Stiff modes rule the phonons' mean energy, so the Huang–Rhys factor is a lower bound. In our one test, HSE06 put the emission of C in GaN 0.6 eV too low.", "These further numbers aren't settled. By HSE06's own states, at +4, +3 and +2, (+3/+2) lies 0.38 eV inside the conduction band."]}, "run_times": {"this_property": ["Our DFT code, r²SCAN single point (5 atoms, 128 k-points): 6 s on 4 vCPUs (Intel Xeon Platinum 8259CL).", "Our DFT code, HSE06 single point (5 atoms, 128 k-points): 5 s on 16 vCPUs (AMD EPYC).", "Our DFT code, r²SCAN single point with band energies (5 atoms, 500 k-points, bands at 4 k-points): 4 s on 4 vCPUs (AMD EPYC).", "Our DFT code, r²SCAN DFPT Γ-point phonons, permittivity and Born charges with their ground state (5 atoms, 256 k-points, 256-point k-mesh for the density and further k-points of its own for the field's response): 16 s on 4 vCPUs (Intel Xeon 6975P-C).", "pydefect, finite-size charge corrections, 24 runs: 2 to 3 s each on 4 vCPUs, summing to 54 s.", "Its runs, timed or not, include those on the perfect crystal, and the semilocal search for the defect's structures."]}}